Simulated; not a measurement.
{"formula": "Sr3LaCo2Ta2O12", "space_group": "Pm", "property": "band gap", "method": {"name": "HSE06, without phonons or spin–orbit coupling, but for the values that name the coupling", "program": "dft", "known_error": "In our tests on 44 magnetic insulators of 3d metals, HSE06 missed the measured gap, mostly an edge of absorption, by 0.7 eV on average, and was usually too wide."}, "notes": ["Whether the gap is direct is judged in the zone of the magnetic cell, which is twice as large as the crystal's primitive cell and folds its bands.", "That is with the moments along c, and is only an estimate, since a magnet's band edges may be other states in the two methods.", "The remaining notes are on the crystal's structure and ground state.", "r²SCAN+U can choose the wrong magnetic order, or give one to a crystal that really has none.", "With a U, an order of the d orbitals can distort a crystal far more than it really does."], "caution": "The crystal's structure or ground state is in some doubt; see the notes after the results.", "values": {"band_gap_eV": 1.97, "gap_type": "indirect, but nearly direct", "least_direct_gap_eV": 1.99, "band_gap_with_spin_orbit_eV": 1.93, "sizes_of_the_largest_moments_within_atomic_spheres_μB": {"Co": 3.05, "O": 0.22}}, "structure": {"cell": {"a": 5.701, "b": 5.632, "c": 15.727, "beta": 90.03}, "sites": [["Sr", "1a", 0, 0, 0], ["Sr", "1a", 0.0059, 0, 0.2508], ["Sr", "1a", 0.0149, 0, 0.7525], ["Sr", "1b", 0.4965, 0.5, 0.7513], ["Sr", "1b", 0.4988, 0.5, 0.2498], ["Sr", "1b", 0.5139, 0.5, 0.501], ["La", "1a", 0.0093, 0, 0.5018], ["La", "1b", 0.5081, 0.5, 0.9999], ["Co", "1a", 0.5013, 0, 0.1308], ["Co", "1a", 0.5059, 0, 0.3748], ["Co", "1a", 0.5086, 0, 0.6222], ["Co", "1b", 0.0033, 0.5, 0.8767], ["Ta", "1a", 0.5043, 0, 0.8751], ["Ta", "1b", 0.006, 0.5, 0.124], ["Ta", "1b", 0.0066, 0.5, 0.6297], ["Ta", "1b", 0.0101, 0.5, 0.3744], ["O", "1a", 0.431, 0, 0.4905], ["O", "1a", 0.4422, 0, 0.0071], ["O", "1a", 0.5596, 0, 0.2496], ["O", "1a", 0.5755, 0, 0.7555], ["O", "1b", 0.0739, 0.5, 0.4979], ["O", "1b", 0.081, 0.5, 0.0051], ["O", "1b", 0.935, 0.5, 0.7474], ["O", "1b", 0.9359, 0.5, 0.2509], ["O", "2c", 0.2442, 0.2549, 0.1442], ["O", "2c", 0.2476, 0.2548, 0.357], ["O", "2c", 0.2489, 0.2541, 0.6378], ["O", "2c", 0.2625, 0.2453, 0.8636], ["O", "2c", 0.7392, 0.2506, 0.9004], ["O", "2c", 0.7526, 0.2601, 0.1085], ["O", "2c", 0.7697, 0.2492, 0.3927], ["O", "2c", 0.7734, 0.2509, 0.6009]], "relaxed_in": "r²SCAN+U (U = 2.3 eV on Co)", "starting_structure": "a calculated one from the Materials Project"}, "ground_state": {"method": "r²SCAN+U", "program": "dft", "energy_above_hull_meV_per_atom": 0, "band_gap_eV": 1.07, "band_gap_with_spin_orbit_eV": 1.03, "magnetic_order": "antiferromagnetic", "kind_of_order_is_decided_in_this_method": false}, "notes_on_the_results": {"notes": ["The gap with spin–orbit coupling is HSE06's, less the 0.04 eV that the coupling takes from the gap in r²SCAN+U on this structure.", "The remaining notes are on the crystal's structure and ground state.", "The crystal's relaxation began in space group Pmm2 with 40 atoms in the primitive cell, and didn't keep that symmetry."]}, "run_times": {"this_property": ["HSE06 single point with band energies (80 atoms, 9 k-points, bands at 3 k-points, spin-polarised): 3.4 min on 32 vCPUs (Intel Xeon)."]}}